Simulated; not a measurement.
{"formula": "Sr2AlNbO6", "space_group": "Fm-3m", "property": "relaxed structure and ground state", "method": {"name": "revPBE", "program": "dft", "in_general": "The crystal is relaxed with density functional theory in a plane-wave PAW code, using revPBE, a GGA functional, with spin. DFT starts from a learned potential's guess (PET-MAD or PET-OMat) where that lies near the starting structure, and from the starting structure too where the guess goes far. A few collinear magnetic orders are tried wherever a moment survives, and the relaxation keeps the starting symmetry unless such an order lowers it. All this is at 0 K, for perfectly ordered crystals, without zero-point energy, spin–orbit coupling, a Hubbard U or long-range dispersion forces."}, "structure": {"cell": {"a": 7.9}, "sites": [["Sr", "8c", 0.25, 0.25, 0.25], ["Al", "4a", 0, 0, 0], ["Nb", "4b", 0.5, 0.5, 0.5], ["O", "24e", 0.2464, 0, 0]], "relaxed_in": "revPBE", "starting_structure": "a calculated one from the Materials Cloud three-dimensional crystals database, as copied in the data set Massive Atomic Diversity", "before_relaxation": {"space_group": "Fm-3m", "cell": {"a": 7.768}, "sites": [["Sr", "8c", 0.25, 0.25, 0.25], ["Al", "4a", 0, 0, 0], ["Nb", "4b", 0.5, 0.5, 0.5], ["O", "24e", 0.2455, 0, 0]]}}, "values": {"volume_Å3_per_atom": 12.33, "density_g_per_cm3": 5.27, "formation_energy_eV_per_atom": -2.811, "band_gap_eV": 3.02, "least_direct_gap_eV": 3.02, "magnetic_order": "none"}, "notes_on_the_results": {"notes": ["Relaxed Sr₂AlNbO₆: space group Fm-3m, 10 atoms in the primitive cell, 12.33 Å³ per atom, 5.27 g/cm³", "Neighbours: Sr has 12 O at 2.79 Å [SrO₁₂ cuboctahedron]. Al has 6 O at 1.95 Å [AlO₆ octahedron]. Nb has 6 O at 2.00 Å [NbO₆ octahedron]. O has 1 Al at 1.95 Å, 1 Nb at 2.00 Å (Al–O–Nb 180°) and 4 Sr at 2.79 Å. The shortest Sr–Al distance is 3.42 Å, Sr–Nb 3.42 Å, Sr–Sr 3.95 Å and Al–Nb 3.95 Å.", "Formation energy: −2.811 eV per atom, from fcc Sr (space group Fm-3m, ferromagnetic in revPBE, unlike the real metal), fcc Al (space group Fm-3m), bcc Nb (space group Im-3m) and O₂ molecules.", "Magnetism: no moments survive from a start with parallel spins.", "Band gap (revPBE): 3.02 eV, direct, at Γ."]}, "run_times": {"this_calculation": ["revPBE single point, 2 runs (10 atoms): 3 s (7×7×7 k-mesh) and 4 s (4×4×4 k-mesh, spin-polarised) on 4 vCPUs (AMD EPYC).", "revPBE relaxation (10 atoms, 4×4×4 k-mesh, 6 steps): 4 s on 4 vCPUs (AMD EPYC).", "revPBE single point with band energies, 2 runs (10 atoms, 4×4×4 k-mesh): 3 s (bands at 32 k-points) and 3 s (bands at 2 k-points) on 4 vCPUs (AMD EPYC).", "Together these used 68 vCPU-seconds."]}}